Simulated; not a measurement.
{"formula": "La2SiP4", "space_group": "P2_1/m", "property": "optical response and colour of a metal", "method": {"name": "r²SCAN", "program": "dft", "known_error": "In our tests on 21 metals, its reflectance near 633 nm missed the measured one by 4 percentage points in the median, but by 19 to 28 in copper, TiN and AuAl₂, and in an earlier test by 38 in VN."}, "notes": ["The spectrum is that of independent particles, without local fields or spin–orbit coupling. The free electrons' damping isn't calculated, but taken as 0.1 eV. The transitions between bands are smeared by 0.1 eV, and their lifetimes, which would smooth peaks and dips, are left out.", "A reflectance is a flat surface's at normal incidence, and the colour is that of its mirror reflection in daylight. They and ε are means over polarisations. The film is free-standing and has that mean ε, and the sunlight is AM1.5G. The sphere is far smaller than the wavelength, and a value for a range is a mean over photon energy. The dip is the lowest clear local minimum from 390 to 750 nm, and its place is only rough.", "The lowest plasmon is taken as the first energy at which ε₁ rises through zero with an ε₂ under 2, or under 5 if that zero is sharp. The strongest peak of energy loss can lie far higher. Over 8 eV ε₁ often grazes zero, so the plasmon can be many eV wide, and another zero could have counted. Its energy hasn't been tested against measurement."], "caution": "Some of these results are doubtful; see the notes after them.", "structure": {"cell": {"a": 7.072, "b": 5.505, "c": 8.675, "beta": 107.46}, "sites": [["La", "2e", 0.2248, 0.25, 0.4378], ["La", "2e", 0.2633, 0.25, 0.937], ["Si", "2e", 0.7623, 0.25, 0.8079], ["P", "2e", 0.9197, 0.25, 0.0705], ["P", "2e", 0.9345, 0.25, 0.6316], ["P", "4f", 0.5027, 0.5211, 0.7384]], "relaxed_in": "r²SCAN", "starting_structure": "a calculated one from the Alexandria database"}, "values": {"unscreened_plasma_energy_of_free_electrons_eV": 3.42, "least_unscreened_plasma_energy_over_polarisations_eV": 0.26, "polarisation_of_plasmon_and_onset": "in the direction in which the crystal conducts best", "lowest_plasmon_eV": 15.29, "interband_onset_eV": null, "reflectance_percent": {"450 nm": 38, "550 nm": 33, "633 nm": 32, "650 nm": 33}, "permittivity_at_633_nm": {"ε1": 10, "ε2": 4.5}, "dip_in_reflectance": {"wavelength_nm": 610, "reflectance_percent": 32}, "interband_ε2": {"0.5 eV": 5.1, "0.75 eV": 8.0, "1 eV": 5.3, "1.25 eV": 4.4, "1.5 eV": 3.6, "2 eV": 4.6, "3 eV": 11, "5 eV": 12}, "colour_CIELAB": {"L*": 64, "a*": 1, "b*": -5, "C*": 6}, "sunlight_absorbed_by_an_opaque_piece_percent": 59, "daylight_through_a_10_nm_film_percent": 48, "width_of_hyperbolic_range_eV": 1.21, "absorption_of_a_small_sphere_in_water_um2_per_um3": {"400 to 700 nm": 8.1, "700 to 1350 nm": 5.8}, "mean_interband_ε2_from_800_to_2500_nm": 5.5}, "ground_state": {"method": "r²SCAN", "program": "dft", "energy_above_hull_meV_per_atom": 96, "magnetic_order": "none"}, "notes_on_the_results": {"notes": ["The free electrons' plasma energy is 3.42 eV (5.9 along b, 0.4 at 9° from c and 0.3 nearly perpendicular to the bc plane). The plasmon is given for light polarised in the direction in which the crystal conducts best. That polarisation's ε₁ first rises through zero at 1.84 eV, but with an ε₂ of 5.6 that is too damped to count as a plasmon. The lowest zero that is sharp, or has little loss, is the plasmon at 15.29 eV.", "Up to 8 eV, the mean ε₂ of the transitions between bands has local peaks of 8.1 at 0.7 eV and 15 at 3.6 eV. For light polarised in the direction in which the crystal conducts best, the ε₂ of the transitions between bands is already over 1 at 0.3 eV, the lowest energy that is looked at, so no onset is given. A clear window, in which it stays under 1 just above the plasmon, is looked for only where the plasmon lies under 5 eV.", "At 633 nm, depending on the polarisation, the reflectance runs from 26 to 36%, a contrast of 9 points by the unrounded values.", "Between 0.5 and 5 eV, a small sphere of it in water absorbs with its most prominent peak at 1.61 eV, where its cross-section for each volume is 12 μm² per μm³ and ε is −3.2 + 5.5i for the polarisation that absorbs most. By 5 eV that cross-section has risen further, to 42. The sphere's plasmon needs ε₁ near −3.5 and a small ε₂.", "From 0.3 eV, the lowest energy that is looked at, to 1.51 eV the crystal is hyperbolic: ε₁ is negative for one polarisation and positive for another, and in both larger in size than ε₂. The loss matters least at 0.43 eV, where ε is −157 + 50i along b and 13 + 1.4i at 34° from a. Its upper end is set by the negative ε₁, and just beyond it ε is −5.6 + 5.6i along b.", "Its free electrons move almost only along one direction. Such a metal often opens a gap by a Peierls distortion, which needs a larger cell or less symmetry than the relaxation allows. r²SCAN misplaces the f levels of La, so the transitions from or to them are unreliable."]}, "run_times": {"this_property": ["r²SCAN single point with independent-particle optics (14 atoms, 200 k-points, 100-point k-mesh for the optics, 187 bands, k·p interpolation between the k-points): 2.2 min on 16 vCPUs (Intel Xeon)."]}}